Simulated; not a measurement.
{"formula": "RbBS2", "space_group": "R-3c", "property": "Bader charges", "method": {"name": "r²SCAN+rVV10, with Bader's analysis of the density", "program": "our DFT code", "known_error": "In our tests on over 100 crystals, our DFT code's and VASP's mean charges of an element differed by 0.01 e in the median, and by about 0.3 e at most, in perchlorates, where our DFT code's match a calculation with all the electrons."}, "notes": ["A Bader charge is not an oxidation state: in a salt it's usually smaller, and in an alloy it also counts how the atoms share the space.", "Our own script averages the atoms' charges, and gives any maximum of the density on a bond between two like atoms of a non-metal or metalloid to those atoms.", "The remaining notes are on the crystal's structure and ground state.", "The gap in r²SCAN+rVV10 is typically 20 to 30% too narrow, by our tests."], "structure": {"cell": {"a": 15.908, "c": 8.702}, "sites": [["Rb", "18e", 0.4472, 0, 0.25], ["B", "18e", 0.1132, 0, 0.25], ["S", "18e", 0.2246, 0, 0.25], ["S", "18e", 0.8828, 0, 0.25]], "relaxed_in": "r²SCAN+rVV10", "starting_structure": "a measured one from the Crystallography Open Database"}, "values": {"mean_charges_e": {"Rb": 0.83, "B": 1.77, "S": -1.3}, "mean_basin_volumes_Å3": {"Rb": 28.4, "B": 4.8, "S": 36.3}}, "ground_state": {"method": "r²SCAN+rVV10", "program": "our DFT code", "energy_above_hull_meV_per_atom": 0, "magnetic_order": "none"}, "run_times": {"this_property": ["Our DFT code, r²SCAN+rVV10 single point with Bader charges (24 atoms, 80 k-points): 16 s on 16 vCPUs (AMD EPYC)."]}}